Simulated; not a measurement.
{"series": "Selective deposition: AlMe₃ [trimethylaluminium], with no inhibitor, on two surfaces. The first is bare Cu(111), and the second is each member in turn", "what_changes": "the second surface", "about": "These values are gathered from the members' own records, and the series may have further members that aren't given here. A pair of members is compared in the methods that have both. The methods disagree on it if two put it in opposite orders, each by more than any stated margin, and it's otherwise too close to tell if one is within that margin. Signs are counted likewise. A percentage is null where the mean size is within the margin. Agreement between methods doesn't show that they're right.", "quantities": [{"quantity": "the precursor's binding energy on the first clean surface less that on the second, in eV, which is negative where the first binds it more strongly", "methods_and_checks": ["Plane-wave PAW DFT, on periodic slabs. Learned potentials quenched any glass and proposed the poses and paths, and r²SCAN+rVV10 refined the lowest, so it gives the structures, bond lengths and charges. The other functionals' energies are single points on those structures, with hybrids only where the slab has a gap. A lower pose or path may exist, and only a few sorts of first reaction were searched. This method's transition states missed our check against measurements: r²SCAN+rVV10 put 18 of 19, mostly of small molecules on silicon and metals, lower against the gas than experiments do, and was off by 0.38 eV on average (76% of their mean size, or 3.7 decades in a rate at 250 °C), and rev-vdW-DF2 by 0.30 eV (59%). A second check judged r²SCAN+rVV10's mean errors by pass marks that we fixed beforehand. Its measurements are mostly of small molecules, and its desorptions mostly of weakly bound ones, near 200 K. The 55 free-energy barriers to desorption from metals were 22% off, mostly too high, which passes, but is no better than guessing one value for all (rev-vdW-DF2 was 30% off, mostly too low, and misses). Without Au and Ag r²SCAN+rVV10's error is 32%, which would miss. The 31 on bare oxides and graphite were 18% off, which passes (rev-vdW-DF2 was 29% off, and misses). The 20 prefactors of desorption were 1.5 decades off, mostly too high, which only just passes, but is no better than guessing one value for all. The 16 free-energy barriers to a first reaction on metals were 26% off, mostly too low, which misses (rev-vdW-DF2 was 26% off, mostly too low, and misses). The 14 free-energy barriers to a layer's decomposition on metals were 51% off, mostly too high, which misses, and is no better than guessing one value for all (rev-vdW-DF2 was 50% off, and misses). The worst was four times too high, in a perfect layer that left its fragments no free site, and 3 more layers gave no value. The 10 chances that a precursor reacts at a collision were 4.2 decades off, too high in 8, which misses, and is no better than guessing one value for all (rev-vdW-DF2 was 4.0 decades off, too high in 8, and misses). About half of those references are our estimates from the dose that saturates a face, whereas the calculation is for its best site. The 12 chances that H₂ or CH₄ reacts at a collision with a metal were 1.6 decades off, too high in 12, which passes (rev-vdW-DF2 was 1.0 decades off, too high in 10, and passes). The 43 full layers' densities were 27% off, which misses. On metals the outcome was right for 42 of 43 molecules that react on heating, and 18 of 27 that leave whole, which misses. Another 5 of its slowest cases hadn't ended. No rate was checked for a precursor of Mo, Ru or Hf, on a native oxide, or for any precursor on a layer. These are calculated steps on ideal slabs, and no forecast of whether or where a film grows, even where the methods agree. A rule that we built on such steps called 22 of 50 published cases of selective deposition rightly (44%), where always saying “no selectivity” gets 25."], "members": [{"member": "amorphous Al₂O₃ with 7.2 OH per nm²", "note": "Its binding on Al₂O₃ has these doubts. One of the face's protons moved to, or well towards, another atom under the bound molecule. The binding includes that, and no barrier to it was searched for.", "r²SCAN+rVV10": 0.8, "rev-vdW-DF2": 0.87, "optB88-vdW": 1.02}, {"member": "amorphous HfO₂ with 6.7 OH per nm²", "r²SCAN+rVV10": 0.62, "rev-vdW-DF2": 0.64, "optB88-vdW": 0.82}, {"member": "amorphous SiO₂ with 4.1 OH per nm²", "r²SCAN+rVV10": 0.05, "rev-vdW-DF2": 0.21, "optB88-vdW": 0.32}, {"member": "amorphous Si₃N₄ with 4.3 NH₂ and 4.3 NH per nm²", "r²SCAN+rVV10": 0.56, "rev-vdW-DF2": 0.73, "optB88-vdW": 0.86}, {"member": "methylated amorphous SiO₂ (a model of SiOCH), with 2.8 Si–CH₃ and 1.4 OH per nm²", "r²SCAN+rVV10": -0.08, "rev-vdW-DF2": 0.12, "optB88-vdW": 0.26}], "agreement": {"margin": 0.05, "all methods": {"on_each_member's_sign": {"agree": 3, "disagree": 1, "too_close_to_tell": 1}, "on_each_pair's_order": {"agree": 9, "disagree": 1}}, "rev-vdW-DF2 against r²SCAN+rVV10": {"on_each_member's_sign": {"agree": 3, "disagree": 1, "too_close_to_tell": 1}, "on_each_pair's_order": {"agree": 9, "disagree": 1}, "mean_difference": 0.124, "mean_absolute_difference_as_percent_of_the_mean_size": 29.4, "mean_absolute_difference_in_changes_between_members_as_percent_of_their_mean_size": 19.7}, "optB88-vdW against r²SCAN+rVV10": {"on_each_member's_sign": {"agree": 3, "disagree": 1, "too_close_to_tell": 1}, "on_each_pair's_order": {"agree": 9, "disagree": 0, "too_close_to_tell": 1}, "mean_difference": 0.266, "mean_absolute_difference_as_percent_of_the_mean_size": 63.0, "mean_absolute_difference_in_changes_between_members_as_percent_of_their_mean_size": 15.5}}}]}